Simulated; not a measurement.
{"material": "amorphous Bi₂₂Ta₁₇Te₆₁ oxide", "family": "optical oxide films and glasses", "design": {"base": "Te", "second": "Bi", "second_percent": 22, "third": "Ta", "third_percent": 17, "fourth": null, "fourth_percent": 0}, "nominal_atomic_percent": {"Bi": 7.39, "O": 66.39, "Ta": 5.71, "Te": 20.5}, "method": "The learned potential PET-MAD-S 1.6 cooled 6 melts of about 100 atoms (starting temperature 2800 to 3400 K) at 61 to 76 K/ps, with its pressure corrected to DFT's, to 45% of their starting temperature, and then to 300 K in a few ps. r²SCAN+rVV10 then relaxed each glass's atoms and volume at 0 K. Springs kept the hot anions from pairing. So fast a quench leaves more disorder than a real glass has, and the composition may really crystallise or unmix. VASP then calculated the cells in r²SCAN+rVV10 at one k-point, without spin. A cell counts as relaxed if no force is over 0.15 eV/Å. A learned potential proposes how the ions follow a strain or a field, and directions in which it slides are pinned. That can leave one cell's modulus a fifth too high. The moduli are Voigt's averages, an upper bound. Neighbours are counted within 1.32 times the cation's usual distance to its three nearest anions, and their means are over the cations. The mean bond length averages each kind of bond's median. The formation energy is from the elements' crystals and molecules, whose runs had their own cutoff and k-meshes, with no correction. The electrons' responses are plain r²SCAN's. ε∞ and the Born charges are from our DFT code, by perturbation theory on a 3×3×3 mesh, and the ions' part of κ from its r²SCAN+rVV10 forces at one k-point. For the charges and the ions' part, our DFT code first relaxed each cell's atoms and volume again, in r²SCAN+rVV10. ε∞, the other values and any relaxed structure shown are of the cells as VASP had relaxed them. The spectrum is VASP's, of independent electrons on a 2×2×2 mesh, with the empty bands raised by HSE06's shift. Tauc's line is fitted where α is 30,000 to 200,000 per cm, and no gap is given where it ends well below the cells' lowest transitions. The index is at 633 nm, from our DFT code's ε∞, with that spectrum's dispersion.", "check_against_measurements": {"summary": "Against measurements on dense films and bulk glasses of oxides and oxynitrides, this method's mean error, and its root-mean-square error in a change, were: density 1% low and 5% (45 cases); Young's modulus 18% low and 21% (29 cases); index 1% high and 3% (34 cases); dielectric constant κ 3% low and 37% (76 cases); Tauc gap 13% low and 23% (31 cases, and 1 with no value). Over amorphous materials of all sorts, they were 1% high and 2% for 50 bond lengths, and 1% high and 13% for 53 coordination numbers. No formation energy or thermal conductivity was compared. Those cases had ε∞, the Born charges and the forces from VASP, so the index and κ with our DFT code's haven't been compared with measurements.", "properties": {"density": {"bar": "met", "least_change_taken_as_resolved": "12%"}, "Young's modulus": {"bar": "missed, with an error in a change of 21% (23% among films), against a bar of 11% and 64% for predicting no change", "least_change_taken_as_resolved": "26%"}, "refractive index": {"bar": "missed, with an error in a change of 4.1% among films, against a bar of 3.5% and 19% for predicting no change", "least_change_taken_as_resolved": "7%"}, "dielectric constant κ": {"bar": "missed, with an error in a change of 37% (45% among films), against a bar of 15% and 90% for predicting no change", "least_change_taken_as_resolved": "57%"}, "Tauc gap": {"bar": "missed, with an error in a change of 23%, against a bar of 9% and 39% for predicting no change", "least_change_taken_as_resolved": "26%"}, "mean bond length": {"bar": "missed, with an error in a change of 2.7% among films, against a bar of 2% and 22% for predicting no change", "least_change_taken_as_resolved": "4%"}, "mean coordination number": {"bar": "missed, with an error in a change of 13% (15% among films), against a bar of 10% and 69% for predicting no change", "least_change_taken_as_resolved": "17%"}}}, "density_g_per_cm3": {"mean": 6.619, "standard_error": 0.052, "cells": 6}, "youngs_modulus_gpa": {"mean": 54.069, "standard_error": 3.115, "cells": 6}, "refractive_index": {"mean": 2.234, "standard_error": 0.011, "cells": 4}, "static_dielectric_constant": {"mean": 26.432, "standard_error": 1.641, "cells": 4}, "tauc_gap_ev": {"mean": 3.663, "standard_error": 0.043, "cells": 4}, "mean_coordination": {"mean": 4.711, "standard_error": 0.06, "cells": 6}, "mean_bond_length_angstrom": {"mean": 2.066, "standard_error": 0.008, "cells": 6}, "formation_energy_ev_per_atom": {"mean": -1.554, "standard_error": 0.016, "cells": 6}, "reuss_lower_bound_on_youngs_modulus_gpa": 48.574, "neighbours": {"Bi": {"O": {"number": 6.182, "median_distance_angstrom": 2.362}}, "O": {"Bi": {"number": 0.685, "median_distance_angstrom": 2.362}, "Ta": {"number": 0.509, "median_distance_angstrom": 1.981}, "Te": {"number": 1.191, "median_distance_angstrom": 1.933}}, "Ta": {"O": {"number": 5.941, "median_distance_angstrom": 1.981}}, "Te": {"O": {"number": 3.846, "median_distance_angstrom": 1.933}}}, "spectrum": {"note": "Near and below the gap it includes the defect states that so fast a quench leaves.", "photon_energy_ev": [2.7, 3.2, 3.7, 4.2, 4.7, 5.2, 5.7, 6.2, 6.7], "epsilon_2": [0.0, 0.001, 0.037, 0.684, 2.205, 3.683, 5.274, 6.047, 6.455]}, "notes_on_the_results": {"remarks": ["HSE06's highest filled and lowest empty levels at Γ, which may be a defect's, lie 3.93, 3.46, 3.87, 3.86 eV apart in the cells. It puts the six levels on each side of the gap 0.84 eV further apart, on average, than r²SCAN does.", "Tauc's line is fitted to the cells' mean r²SCAN spectrum of independent electrons, raised by that much, where α is 30,000 to 200,000 cm⁻¹. α first reaches 10,000 cm⁻¹ at 3.85 eV and 100,000 cm⁻¹ at 4.40 eV.", "The cells' own indices are 2.252, 2.238, 2.202, 2.241, and those cells' mean density is 6.600 g/cm³."]}, "run_times": ["r²SCAN response to a field in our DFT code, 8 runs (96 to 104 atoms): 38 to 47 s each on one H100.", "r²SCAN+rVV10 relaxation in our DFT code, 4 runs (96 to 104 atoms): 95 to 372 s each on 8 vCPUs (AMD EPYC, Intel Xeon).", "r²SCAN+rVV10 force constants in our DFT code, along moves proposed by the learned potential PET-MAD-S 1.6, 4 runs (96 to 104 atoms): 212 to 402 s each on 8 vCPUs (AMD EPYC, Intel Xeon)."]}